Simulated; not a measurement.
{"material": "Fm-3m ErAs(100) on P6₃/mcm Ti₅Si₃(10-10)", "family": "joints between two conductors", "design": {"substrate": "Ti5Si3", "film": "ErAs", "fit": 1}, "method": "One abrupt interface between two stoichiometric slabs in vacuum, at 0 K, with the film strained to the substrate. Indices are on the axes of each space group's standard setting. Each crystal was relaxed beforehand in r²SCAN+rVV10 in VASP. The learned potential PET-MAD ranked its faces and endings, and with D3 chose the arrangement, and but for magnetic metals and some other magnets set the film's thinning and inner displacements and each slab's far face, which DFT holds as they are. r²SCAN+rVV10 in our DFT code (PAW, 480 eV, dipole correction) relaxed up to 6 Å on each side of the interface, and the same atoms of each slab alone, for up to three pairs of endings. The values are those of the pair with the highest work of separation less the cost of its two cuts, which is the potential's less what the bare slabs gain in DFT.", "check_against_measurements": {"summary": "The works were compared with published values for 30 pairs. The 6 pairs of solid elements, whose values rest on estimated surface energies, were 0.27 J/m² off (root mean square), but the 24 of a metal on a carbide, nitride or boride, mostly measured as liquid drops and then raised by 28% (the median by which the solid metals' calculated surface energies exceed their liquids' measured surface tensions), were 1.3 J/m² too high on average, and their differences hardly beat predicting none (1.15 against 1.26 J/m²). The work functions of 41 faces, nearly all of elements, were 0.31 eV off, and 0.11 eV too low on average. Works between other compounds, and the distance, are unchecked. About a fifth of the library was added after this comparison: most of its magnets, ordered alloys and semimetals, every crystal of over 24 atoms, and those with Pr, Nd or a noble gas.", "properties": {"work of separation": {"bar": "missed, with an error in a change of 1.18 J/m², against a bar of 0.45 and 1.44 for predicting no change", "least_change_taken_as_resolved": "1.45 J/m²"}, "contact potential": {"bar": "missed, with an error in a change of 0.41 eV, against a bar of 0.30 and 0.82 for predicting no change", "least_change_taken_as_resolved": "0.45 eV"}}}, "known_limit": "Where our DFT code holds a lanthanide's 4f shell in the core, it uses pslibrary's PAW files with an added f projector. That projector was set by agreement with VASP, so a repeat in VASP isn't wholly independent.", "warnings": ["The 4f electrons of Er are held in the core, as for a trivalent atom, by pslibrary's PAW files with an added f projector that was set by agreement with VASP.", "Nothing tests how far the two crystals would react in time, or whether this interface could be grown. Other faces, endings or oxygen contents can give very different values."], "caution": "Some of these results are doubtful; see the notes after them.", "substrate": {"formula": "Ti5Si3", "space_group": "P6_3/mcm", "lattice_lengths_A": [7.44, 7.44, 5.104], "face": "(10-10)", "cells_in_the_ending": 1, "outer_planes_before_relaxing": "Ti₂, Ti₂ at 0.5 Å, Si₂ at 0.9 Å, Si₂ at 2.3 Å", "on_the_relaxed_bare_face": "each element's outermost atom lies at a depth of 0.0 Å for Ti and 0.6 Å for Si", "bare_work_function_eV": 3.66}, "film": {"formula": "ErAs", "space_group": "Fm-3m", "lattice_lengths_A": [5.739, 5.739, 5.739], "face": "(100)", "cells_in_the_ending": 1, "outer_planes_before_relaxing": "ErAs, ErAs at 2.9 Å", "on_the_relaxed_bare_face": "each element's outermost atom lies at a depth of 0.0 Å for As and 0.2 Å for Er", "note": "The lattice lengths are the unstrained crystal's, and the bare levels the strained film's.", "bare_work_function_eV": 4.07}, "fit": "9 cells of ErAs(100) on 4 of Ti₅Si₃(10-10), with [01-2] along [1-216], in 151.9 Å² and 218 atoms; the film is strained by +4.1% and −1.6% in the plane and −0.1% along its normal", "values": {"work_of_separation_J_per_m2": 2.6, "shortest_distance_across_A": 2.47, "contact_potential_eV": 0.41}, "standard_errors": {}, "definitions": {"work_of_separation_J_per_m2": "The energy to part the interface into two relaxed slabs, with the film still strained.", "shortest_distance_across_A": "The shortest distance between an atom of the substrate and one of the film.", "contact_potential_eV": "The film's work function less the substrate's, on the bare faces that join."}, "search": ["the learned potential PET-MAD, with D3's dispersion, relaxed 30 placings of 3 pairs of endings, and has a work of separation of 2.53 J/m² for this one", "Ti₅Si₃ ends, before relaxing and in one cell of its face, in Ti₂, Ti₂ at 0.5 Å, Si₂ at 0.9 Å, Si₂ at 2.3 Å", "ErAs ends, before relaxing and in one cell of its face, in ErAs, ErAs at 2.9 Å", "the potential has no spin, and was given Y in place of Er"], "other_endings": ["in the same DFT with Ti₅Si₃ ending in Ti₂Si₂, Ti₂ at 1.6 Å, Ti₂ at 2.1 Å, Si₂ at 2.5 Å, which ranks 0.74 J/m² behind: contact potential +0.09 eV and work of separation 1.86 J/m², with a bare work function of 3.98 eV for Ti₅Si₃ and As–Ti nearest across (its joined cell's furthest atom, of As, moved 0.42 Å)", "in the same DFT with Ti₅Si₃ ending in Si₂, Ti₂ at 0.4 Å, Ti₂ at 0.9 Å, Ti₂Si₂ at 2.5 Å, which ranks 0.96 J/m² behind: contact potential −0.59 eV and work of separation 1.62 J/m², with a bare work function of 4.66 eV for Ti₅Si₃ and As–Ti nearest across (its joined cell's furthest atom, of Ti, moved 0.62 Å)"], "bonding": "shortest distance across 2.47 Å (As–Ti, the film's atom first); contacts within 1.17 times their covalent radii and 0.7 Å of both atoms' shortest: As–Ti 12.5 per nm² at 2.47–3.10 Å, Er–Si 4.0 per nm² at 2.99–3.13 Å, Er–Ti 9.2 per nm² at 3.02–3.53 Å", "structure": {"cell_A": [[10.207, 7.44, 0.0], [-10.207, 7.44, 0.0], [0.0, 0.0, 38.4]], "symbols": "Ti Ti Si Si Ti Ti Ti Ti Si Si Si Si Ti Ti Ti Ti Ti Ti Si Si Ti Ti Ti Ti Si Si Si Si Ti Ti Ti Ti Ti Ti Si Si Ti Ti Ti Ti Si Si Si Si Ti Ti Ti Ti Ti Ti Si Si Ti Ti Ti Ti Si Si Si Si Ti Ti Ti Ti Ti Ti Si Si Ti Ti Ti Ti Si Si Si Si Ti Ti Ti Ti Ti Ti Si Si Ti Ti Ti Ti Si Si Si Si Ti Ti Ti Ti Ti Ti Si Si Ti Ti Ti Ti Si Si Si Si Ti Ti Ti Ti Ti Ti Si Si Ti Ti Ti Ti Si Si Si Si Ti Ti Ti Ti Er As Er As Er As Er As Er As Er As Er As Er As Er As Er As Er As Er As Er As Er As Er As Er As Er As Er As Er As Er As Er As Er As Er As Er As Er As Er As Er As Er As Er As Er As Er As Er As Er As Er As Er As Er As Er As Er As Er As Er As Er As Er As Er As Er As Er As", "substrate_atoms": 128, "positions_from_the_learned_potential_A": [[-1.28, 9.36, 6.77], [6.38, 5.53, 6.77], [-1.27, 11.97, 6.66], [-3.84, 10.36, 6.66], [-1.27, 13.94, 8.25], [-3.83, 8.38, 8.25], [-5.1, 11.16, 8.82], [-2.55, 11.16, 8.81], [6.38, 5.99, 9.2], [-1.28, 8.89, 9.2], [-1.28, 12.62, 10.57], [-3.83, 9.69, 10.57], [5.1, 7.44, 10.96], [7.66, 7.44, 10.96], [6.38, 4.65, 11.48], [-1.28, 10.23, 11.48], [-1.28, 12.99, 13.1], [-3.82, 9.33, 13.1], [-1.26, 8.26, 13.09], [6.36, 6.63, 13.08], [-1.28, 10.23, 14.7], [6.37, 4.65, 14.69], [-5.09, 7.43, 15.25], [-2.53, 7.49, 15.21], [-3.83, 9.76, 15.62], [-1.29, 12.56, 15.62], [-1.23, 8.96, 17.04], [6.34, 5.92, 17.03], [-5.15, 11.11, 17.52], [-2.56, 11.16, 17.55], [-3.8, 8.39, 17.73], [8.89, 6.49, 17.73], [-6.39, 9.36, 6.77], [1.28, 5.53, 6.77], [3.84, 4.53, 6.66], [1.26, 2.92, 6.66], [3.83, 6.5, 8.25], [1.27, 0.94, 8.25], [-0.0, 3.72, 8.82], [2.55, 3.72, 8.81], [1.28, 5.99, 9.2], [-6.38, 8.89, 9.2], [3.83, 5.18, 10.57], [1.28, 2.25, 10.57], [-0.0, 7.44, 10.96], [2.55, 7.44, 10.96], [1.28, 4.65, 11.48], [-6.38, 10.23, 11.48], [3.82, 5.56, 13.1], [1.29, 1.84, 13.06], [-6.36, 8.25, 13.09], [1.27, 6.65, 13.09], [-6.37, 10.22, 14.71], [1.26, 4.64, 14.63], [10.18, 7.44, 15.25], [-7.66, 7.44, 15.22], [1.32, 2.25, 15.52], [3.82, 5.15, 15.62], [-6.42, 8.85, 17.08], [1.31, 5.95, 17.01], [-0.04, 3.7, 17.05], [2.49, 3.67, 17.37], [1.15, 1.04, 17.8], [3.84, 6.49, 17.81], [3.82, 9.36, 6.77], [1.28, 12.97, 6.77], [3.84, 11.97, 6.66], [1.26, 10.36, 6.66], [-6.38, 6.5, 8.25], [1.27, 8.38, 8.25], [-0.0, 11.16, 8.82], [2.55, 11.16, 8.81], [1.28, 13.43, 9.2], [3.83, 8.89, 9.2], [-6.38, 5.18, 10.57], [1.28, 9.69, 10.57], [10.21, 7.44, 10.96], [-7.65, 7.44, 10.96], [1.28, 12.09, 11.48], [3.83, 10.23, 11.48], [-6.4, 5.6, 13.06], [1.28, 9.32, 13.1], [3.83, 8.23, 13.09], [-8.95, 6.63, 13.09], [3.84, 10.24, 14.63], [1.25, 12.11, 14.72], [0.01, 7.43, 15.25], [2.55, 7.45, 15.23], [1.27, 9.74, 15.62], [-6.44, 5.18, 15.52], [3.81, 8.94, 17.01], [1.32, 13.47, 17.08], [0.04, 11.21, 17.52], [2.6, 11.2, 17.37], [1.26, 8.39, 17.8], [-6.25, 6.4, 17.8], [-1.28, 1.92, 6.77], [-3.82, 5.53, 6.77], [-1.27, 4.53, 6.66], [-3.84, 2.92, 6.66], [-1.27, 6.5, 8.25], [6.38, 8.38, 8.25], [5.1, 11.16, 8.82], [-2.55, 3.72, 8.81], [-3.83, 5.99, 9.2], [-1.28, 1.45, 9.2], [-1.28, 5.18, 10.57], [6.38, 9.69, 10.57], [-5.1, 7.44, 10.96], [-2.55, 7.44, 10.96], [-3.83, 4.65, 11.48], [-1.28, 2.79, 11.48], [-1.29, 5.6, 13.06], [6.39, 9.29, 13.07], [8.94, 8.22, 13.08], [-3.84, 6.66, 13.08], [-1.26, 2.8, 14.62], [-3.86, 4.65, 14.63], [5.09, 7.44, 15.25], [7.64, 7.4, 15.21], [6.47, 9.7, 15.54], [-1.38, 5.19, 15.54], [-1.39, 1.46, 17.03], [-3.7, 5.99, 17.04], [-5.06, 3.76, 17.06], [-2.54, 3.72, 17.57], [6.31, 8.37, 17.75], [-1.19, 6.51, 17.75], [-6.53, 9.09, 31.59], [0.84, 1.24, 31.74], [0.84, 1.23, 28.8], [-6.53, 9.09, 28.77], [-6.53, 9.09, 25.89], [0.84, 1.23, 25.89], [0.86, 1.23, 23.03], [-6.52, 9.11, 22.97], [-6.52, 9.1, 20.05], [0.91, 1.22, 20.26], [1.41, 13.22, 31.59], [-1.43, 12.81, 31.74], [-1.43, 12.81, 28.8], [1.41, 13.22, 28.77], [1.41, 13.22, 25.89], [-1.43, 12.81, 25.89], [-1.41, 12.77, 22.96], [1.39, 13.2, 22.96], [1.4, 13.21, 20.05], [-1.33, 12.5, 19.78], [-0.86, 9.92, 31.59], [-3.7, 9.5, 31.74], [-3.7, 9.5, 28.8], [-0.86, 9.92, 28.77], [-0.86, 9.91, 25.89], [-3.69, 9.5, 25.89], [-3.71, 9.54, 22.96], [-0.88, 9.89, 22.97], [-0.99, 9.64, 20.12], [-3.79, 9.82, 19.79], [0.27, 4.13, 31.59], [-2.56, 3.72, 31.74], [-2.56, 3.71, 28.8], [0.27, 4.13, 28.77], [0.28, 4.13, 25.89], [-2.56, 3.71, 25.89], [-2.56, 3.72, 22.99], [0.3, 4.13, 22.98], [0.36, 4.12, 20.11], [-2.57, 3.71, 20.12], [8.21, 8.26, 31.59], [5.38, 7.85, 31.74], [5.38, 7.85, 28.8], [8.21, 8.26, 28.77], [8.21, 8.26, 25.89], [5.38, 7.85, 25.89], [5.4, 7.87, 23.0], [8.23, 8.25, 23.0], [8.33, 8.43, 20.16], [5.33, 7.93, 20.07], [5.94, 4.96, 31.59], [3.11, 4.54, 31.74], [3.11, 4.54, 28.8], [5.94, 4.96, 28.77], [5.95, 4.95, 25.89], [3.11, 4.54, 25.89], [3.14, 4.52, 22.98], [5.96, 4.98, 22.98], [6.08, 5.23, 20.13], [3.29, 4.61, 19.71], [-3.13, 6.61, 31.59], [-5.96, 6.2, 31.74], [-5.96, 6.19, 28.8], [-3.13, 6.61, 28.77], [-3.13, 6.61, 25.89], [-5.96, 6.19, 25.89], [-5.98, 6.2, 23.04], [-3.15, 6.62, 22.99], [-3.24, 6.43, 20.15], [-6.03, 6.21, 20.27], [4.81, 10.74, 31.59], [1.97, 10.33, 31.74], [1.98, 10.33, 28.8], [4.81, 10.74, 28.77], [4.81, 10.74, 25.89], [1.98, 10.33, 25.89], [1.94, 10.34, 22.98], [4.78, 10.75, 22.98], [4.71, 10.75, 20.11], [1.8, 10.27, 19.71], [2.54, 7.44, 31.59], [-0.29, 7.02, 31.74], [-0.29, 7.02, 28.8], [2.54, 7.44, 28.77], [2.54, 7.43, 25.89], [-0.29, 7.02, 25.89], [-0.32, 7.0, 23.0], [2.54, 7.44, 23.08], [2.54, 7.43, 20.39], [-0.25, 6.94, 20.09]], "relaxed_positions_A": [[-1.28, 9.36, 6.77], [6.38, 5.53, 6.77], [-1.27, 11.97, 6.66], [-3.84, 10.36, 6.66], [-1.27, 13.94, 8.25], [-3.83, 8.38, 8.25], [-5.1, 11.16, 8.82], [-2.55, 11.16, 8.81], [6.38, 5.99, 9.2], [-1.28, 8.89, 9.2], [-1.28, 12.62, 10.57], [-3.83, 9.69, 10.57], [5.1, 7.44, 10.96], [7.66, 7.44, 10.96], [6.38, 4.65, 11.48], [-1.28, 10.23, 11.48], [-1.29, 12.99, 13.12], [-3.81, 9.33, 13.12], [-1.26, 8.25, 13.11], [6.36, 6.63, 13.11], [-1.27, 10.22, 14.73], [6.37, 4.66, 14.73], [-5.09, 7.41, 15.3], [-2.54, 7.49, 15.25], [-3.83, 9.76, 15.64], [-1.28, 12.56, 15.64], [-1.24, 8.95, 17.09], [6.34, 5.93, 17.09], [-5.15, 11.13, 17.57], [-2.55, 11.16, 17.6], [-3.77, 8.42, 17.77], [8.88, 6.46, 17.77], [-6.39, 9.36, 6.77], [1.28, 5.53, 6.77], [3.84, 4.53, 6.66], [1.26, 2.92, 6.66], [3.83, 6.5, 8.25], [1.27, 0.94, 8.25], [-0.0, 3.72, 8.82], [2.55, 3.72, 8.81], [1.28, 5.99, 9.2], [-6.38, 8.89, 9.2], [3.83, 5.18, 10.57], [1.28, 2.25, 10.57], [-0.0, 7.44, 10.96], [2.55, 7.44, 10.96], [1.28, 4.65, 11.48], [-6.38, 10.23, 11.48], [3.83, 5.56, 13.11], [1.3, 1.85, 13.07], [-6.34, 8.25, 13.11], [1.26, 6.65, 13.1], [-6.35, 10.21, 14.75], [1.27, 4.64, 14.65], [10.19, 7.47, 15.3], [-7.66, 7.44, 15.23], [1.35, 2.27, 15.53], [3.82, 5.15, 15.65], [-6.44, 8.86, 17.13], [1.34, 5.94, 17.03], [-0.04, 3.66, 17.08], [2.5, 3.68, 17.42], [1.12, 1.06, 17.82], [3.83, 6.5, 17.84], [3.82, 9.36, 6.77], [1.28, 12.97, 6.77], [3.84, 11.97, 6.66], [1.26, 10.36, 6.66], [-6.38, 6.5, 8.25], [1.27, 8.38, 8.25], [-0.0, 11.16, 8.82], [2.55, 11.16, 8.81], [1.28, 13.43, 9.2], [3.83, 8.89, 9.2], [-6.38, 5.18, 10.57], [1.28, 9.69, 10.57], [10.21, 7.44, 10.96], [-7.65, 7.44, 10.96], [1.28, 12.09, 11.48], [3.83, 10.23, 11.48], [-6.4, 5.59, 13.07], [1.28, 9.32, 13.11], [3.84, 8.23, 13.1], [-8.97, 6.63, 13.11], [3.83, 10.24, 14.65], [1.24, 12.11, 14.75], [0.01, 7.42, 15.29], [2.55, 7.44, 15.22], [1.27, 9.73, 15.65], [-6.46, 5.17, 15.53], [3.77, 8.94, 17.03], [1.33, 13.46, 17.13], [0.04, 11.19, 17.57], [2.6, 11.19, 17.42], [1.27, 8.38, 17.84], [-6.22, 6.38, 17.82], [-1.28, 1.92, 6.77], [-3.82, 5.53, 6.77], [-1.27, 4.53, 6.66], [-3.84, 2.92, 6.66], [-1.27, 6.5, 8.25], [6.38, 8.38, 8.25], [5.1, 11.16, 8.82], [-2.55, 3.72, 8.81], [-3.83, 5.99, 9.2], [-1.28, 1.45, 9.2], [-1.28, 5.18, 10.57], [6.38, 9.69, 10.57], [-5.1, 7.44, 10.96], [-2.55, 7.44, 10.96], [-3.83, 4.65, 11.48], [-1.28, 2.79, 11.48], [-1.3, 5.58, 13.08], [6.4, 9.3, 13.08], [8.94, 8.22, 13.1], [-3.84, 6.66, 13.1], [-1.23, 2.78, 14.68], [-3.88, 4.66, 14.68], [5.09, 7.45, 15.29], [7.64, 7.39, 15.25], [6.47, 9.7, 15.57], [-1.38, 5.18, 15.57], [-1.43, 1.45, 17.13], [-3.67, 6.0, 17.13], [-5.06, 3.79, 17.08], [-2.55, 3.72, 17.64], [6.3, 8.38, 17.79], [-1.2, 6.5, 17.79], [-6.53, 9.09, 31.53], [0.84, 1.24, 31.67], [0.84, 1.24, 28.74], [-6.53, 9.09, 28.7], [-6.53, 9.09, 25.82], [0.85, 1.24, 25.82], [0.86, 1.23, 23.03], [-6.51, 9.12, 22.95], [-6.53, 9.09, 20.1], [0.91, 1.19, 20.28], [1.41, 13.22, 31.53], [-1.42, 12.81, 31.67], [-1.42, 12.81, 28.74], [1.41, 13.22, 28.7], [1.41, 13.22, 25.82], [-1.42, 12.81, 25.82], [-1.4, 12.77, 22.98], [1.4, 13.19, 22.95], [1.42, 13.22, 20.11], [-1.31, 12.45, 19.82], [-0.86, 9.92, 31.53], [-3.69, 9.51, 31.67], [-3.69, 9.5, 28.74], [-0.86, 9.92, 28.7], [-0.86, 9.92, 25.82], [-3.69, 9.5, 25.82], [-3.72, 9.54, 22.98], [-0.88, 9.89, 22.94], [-1.01, 9.56, 20.15], [-3.8, 9.86, 19.82], [0.28, 4.13, 31.53], [-2.56, 3.72, 31.67], [-2.56, 3.72, 28.74], [0.28, 4.13, 28.7], [0.28, 4.13, 25.82], [-2.56, 3.72, 25.82], [-2.56, 3.72, 22.99], [0.31, 4.12, 22.95], [0.37, 4.08, 20.11], [-2.56, 3.71, 20.18], [8.21, 8.26, 31.53], [5.38, 7.85, 31.67], [5.38, 7.85, 28.74], [8.21, 8.26, 28.7], [8.22, 8.26, 25.82], [5.38, 7.85, 25.82], [5.4, 7.89, 23.01], [8.23, 8.23, 22.96], [8.35, 8.47, 20.17], [5.31, 7.97, 20.11], [5.95, 4.96, 31.53], [3.11, 4.55, 31.67], [3.11, 4.54, 28.74], [5.95, 4.96, 28.7], [5.95, 4.96, 25.82], [3.11, 4.54, 25.82], [3.15, 4.52, 22.99], [5.97, 4.99, 22.94], [6.11, 5.31, 20.15], [3.32, 4.61, 19.76], [-3.13, 6.61, 31.53], [-5.96, 6.2, 31.67], [-5.96, 6.2, 28.74], [-3.13, 6.61, 28.7], [-3.12, 6.61, 25.82], [-5.96, 6.2, 25.82], [-5.97, 6.2, 23.03], [-3.13, 6.64, 22.96], [-3.25, 6.4, 20.17], [-6.03, 6.24, 20.28], [4.81, 10.74, 31.53], [1.98, 10.33, 31.67], [1.98, 10.33, 28.74], [4.81, 10.74, 28.7], [4.82, 10.74, 25.82], [1.98, 10.33, 25.82], [1.95, 10.35, 22.99], [4.78, 10.75, 22.95], [4.72, 10.79, 20.11], [1.78, 10.26, 19.76], [2.54, 7.44, 31.53], [-0.29, 7.03, 31.67], [-0.29, 7.02, 28.74], [2.54, 7.44, 28.7], [2.55, 7.44, 25.82], [-0.29, 7.02, 25.82], [-0.31, 6.98, 23.01], [2.55, 7.44, 23.07], [2.54, 7.43, 20.41], [-0.22, 6.9, 20.11]], "largest_force_eV_per_A": 0.024}, "notes_on_the_results": {"warnings": ["ErAs has few states at its Fermi level, which its faces, strain or doping can therefore move, and it's calculated without spin–orbit coupling."]}, "run_times": ["structure search with the learned potential PET-MAD and D3 (218 atoms): 353 s on 16 vCPUs (AMD EPYC).", "r²SCAN+rVV10 relaxation of a slab in our DFT code, 7 runs (90 to 218 atoms): 91 to 1,723 s each on 16 vCPUs (AMD EPYC, Intel Xeon).", "r²SCAN+rVV10 single point of a slab in our DFT code, 3 runs (218 atoms): 582 to 908 s each on 60 vCPUs (AMD EPYC, Intel Xeon).", "r²SCAN+rVV10 single point of a slab in our DFT code, 4 runs (90 to 128 atoms): 94 to 512 s each on 16 vCPUs (AMD EPYC, Intel Xeon)."]}